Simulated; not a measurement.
{"formula": "NaOsOCl4", "space_group": "C2/m", "property": "one free layer's structure and bands, and the energy to peel it off the crystal", "method": {"name": "r²SCAN+rVV10, with HSE06 for the gap that is marked so", "program": "dft", "known_error": "Layers with moments or a Hubbard U are all but untested against measurement, and in our tests of r²SCAN+rVV10 on others its exfoliation energies lay within the wide scatter of measurements for three crystals and 35% under the one measurement for a fourth, the gaps of 11 monolayers were on average a fifth narrower than tunnelling spectra give on a substrate (which itself narrows them), and the ionisation energies of three dichalcogenides were within 0.15 eV of the usual values on a substrate, so that with the narrow gaps their affinities came out 0.4 to 0.6 eV too large, while wide-gap BN's ionisation energy was 1.5 eV too small. Those tests were all without HSE06."}, "notes": ["The gap is called direct or indirect in the zone of the layer's magnetic cell.", "Here k is in the reciprocal vectors of the layer's cell.", "The layer's other figures leave out spin–orbit coupling.", "The free layer keeps the order of spins that it has within the crystal, and no other was tried.", "The shortest contact between the crystal's layers is Cl–Cl.", "The layer was relaxed with about 14 Å of vacuum between its images, keeping its symmetry, and wasn't tested for distortions or unstable vibrations. Its cell is converged to about 0.3% by its stress, with any steps made between relaxations in fixed cells.", "The space group and the ground state are the bulk crystal's, as are the sizes of the errors in the later notes, though their warnings about the method hold for the layer too.", "The remaining notes are on the crystal's structure and ground state.", "Without a U, the gap in r²SCAN+rVV10 of a compound with moments on an open d shell can be several times too narrow.", "The magnetic orders were compared without spin–orbit coupling, which is strong on Os, and can change which is lowest.", "r²SCAN+rVV10 can choose the wrong magnetic order, or give one to a crystal that really has none."], "caution": "Some of these results are doubtful; see the notes after them.", "values": {"exfoliation_energy_meV_per_Å2": 14.9, "exfoliation_energy_meV_per_atom": 53, "layer_band_gap_eV": 0.54, "layer_gap_is_direct": null, "layer_least_direct_gap_eV": 0.54, "layer_least_direct_gap_at": "a point near k = (0.51, −0.26)", "layer_band_gap_hse06_eV": 1.62, "layer_band_gap_with_spin_orbit_eV": 0.48, "layer_ionisation_energy_eV": 6.91, "layer_electron_affinity_eV": 6.37, "layer_magnetic_order": "antiferromagnetic", "layer_thickness_between_outermost_nuclei_Å": 3.26, "layer_strain_when_freed_percent": {"least": -0.2, "greatest": 0.0}, "layer_spacing_in_the_crystal_Å": 5.83, "shortest_contact_between_layers_Å": 3.53}, "structure": {"free_layer": {"layer_group_in_its_standard_setting": "pmmm", "cell": {"a": 7.417, "b": 7.672, "gamma": 118.91}, "columns": ["element", "x", "y", "height_Å", "moment_within_its_sphere_μB"], "atoms": [["Na", 0.0, 0.0, 0.0, 0.0], ["Na", 0.5, 0.0, 0.0, 0.0], ["Os", 0.0, 0.5, 0.0, -0.9], ["Os", 0.5, 0.5, 0.0, 0.9], ["O", 0.25, 0.5, 0.0, 0.0], ["O", 0.75, 0.5, 0.0, 0.0], ["Cl", 0.1246, 0.7493, -1.628, -0.05], ["Cl", 0.3754, 0.2507, -1.628, 0.05], ["Cl", 0.6246, 0.7493, -1.628, 0.05], ["Cl", 0.8754, 0.2507, -1.628, -0.05], ["Cl", 0.1246, 0.7493, 1.628, -0.05], ["Cl", 0.3754, 0.2507, 1.628, 0.05], ["Cl", 0.6246, 0.7493, 1.628, 0.05], ["Cl", 0.8754, 0.2507, 1.628, -0.05]], "relaxed_in": "r²SCAN+rVV10"}, "bulk_crystal": {"cell": {"a": 12.19, "b": 3.709, "c": 6.733, "beta": 107.04}, "sites": [["Na", "2a", 0, 0, 0], ["Os", "2d", 0, 0.5, 0.5], ["O", "2c", 0, 0, 0.5], ["Cl", "4i", 0.3573, 0, 0.1807], ["Cl", "4i", 0.364, 0, 0.6828]], "relaxed_in": "r²SCAN+rVV10", "starting_structure": "a guess, made by putting other elements into another crystal's structure, and relaxing or resizing it with learned potentials"}}, "ground_state": {"method": "r²SCAN+rVV10", "program": "dft", "energy_above_hull_meV_per_atom": 0, "magnetic_order": "antiferromagnetic"}, "notes_on_the_results": {"notes": ["The layer's gap comes out indirect, with its valence top at a point near k = (0.51, −0.26) and its conduction bottom at k = (0.5, 0), but by under 0.1 eV, too little for the method to settle.", "In HSE06, by the DFT code, at the same positions and without spin–orbit coupling, the layer's gap is 1.62 eV. The crystal's gap in HSE06 is 1.47 eV.", "In the DFT code's r²SCAN+rVV10, the layer's gap is 0.48 eV with spin–orbit coupling and 0.54 eV without. The run with the coupling was started with the spins along the layer's normal.", "The cell given is the layer's magnetic one, with 2 times the area of its chemical cell."]}, "run_times": {"this_property": ["r²SCAN+rVV10 single point, 7 runs (14 atoms, spin-polarised): from 6 s (25 k-points, cell with vacuum) to 24 s (175 k-points) on 16 vCPUs, summing to 96 s.", "r²SCAN+rVV10 relaxation in a fixed cell, 4 runs (14 atoms, 25 k-points, spin-polarised, cell with vacuum): from 16 s to 31 s (both of those: 4 steps) on 16 vCPUs, summing to 90 s.", "r²SCAN+rVV10 single point with band energies, 5 runs (14 atoms, spin-polarised, cell with vacuum): from 13 s (16 k-points, bands at 11 k-points) to 24 s (25 k-points, bands at 37 k-points) on 16 vCPUs (AMD EPYC), summing to 83 s.", "HSE06 single point with band energies (14 atoms, 12 k-points, bands at 5 k-points, spin-polarised, cell with vacuum): 25 s on 32 vCPUs (AMD EPYC).", "HSE06 single point with band energies (14 atoms, 36 k-points, bands at 7 k-points, spin-polarised): 37 s on 16 vCPUs (AMD EPYC).", "r²SCAN+rVV10+SOC single point with band energies (14 atoms, 16 k-points, bands at 11 k-points, cell with vacuum): 29 s on 16 vCPUs (AMD EPYC).", "Together these used 1.7 vCPU-hours."]}}